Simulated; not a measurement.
{"property": "migration barrier, by several methods", "host": "TiO2", "host_structure": "anatase", "defect": "interstitial Ge", "charge": 4, "unpaired_electrons": 0, "definition": "The highest point of the lowest path that was found on which the guest can travel without end in at least one direction, counted from the defect's lowest form (a form is a relaxed local minimum), at a fixed charge and spin. As for diffusion in equilibrium, the path needn't pass through that form, though a guest that starts there has to get out of it first. The guest may take a host atom's site while that atom stays beside it (within 3.3 Å for the lowest form, unless the path has a lower one, and about 4.7 Å on the way, or 0.3 Å more in the larger cell). It leaves out the energy to form the defect, and any trapping at others. That path is r²SCAN's, for travel in all three dimensions. A rough first look in r²SCAN tried the charges +4, +2 and 0, and set aside 0, for which it had no lowest form that held its carriers. This one was taken as the lowest of the rest over part of the gap. It needn't be the stable one at a given Fermi level.", "in_every_method": "The structures are r²SCAN's, in fixed supercells on the host's r²SCAN lattice, and the other methods' values are at those. A method shares the doubts of those that it builds on. There is no zero-point, thermal or spin–orbit term, and the two functionals have no added dispersion term. The values are for supercells with no spin polarisation, and a state with opposite moments on two parts of the defect can be lower. A charged cell has a uniform background, and no correction, which would nearly cancel in a barrier.", "check_against_measurements": "The only measured barriers of interstitials in oxides were of H, Li and He in TiO₂, SnO₂ and In₂O₃. The methods agreed far better with each other than with those. The search can miss a lower form or path, which no later method would mend, and a measured barrier can include trapping or be along a harder direction.", "methods": [{"method": "r²SCAN", "program": "dft", "how": "Plane-wave PAW DFT, on the host's r²SCAN lattice, with the supercell fixed and all atoms free. Forms were relaxed from many starts and joined by climbing-image elastic bands, in r²SCAN at 420 eV, in 96 sites with one mean-value k-point. The search then went on from its low forms and hops in 216 sites with one mean-value k-point. In all it took 58 relaxations and 43 bands in r²SCAN. r²SCAN's barrier is from single points on the deciding structures, at 520 eV with 2×2×2 k-points. Those runs were made earlier, and aren't among the times below.", "known_error": "It missed 5 measured barriers in oxides by 0.42 eV on average (at worst 1.16 too low).", "barrier_eV": 1.33}, {"method": "HSE06", "program": "dft", "how": "r²SCAN's value, plus the change from r²SCAN to HSE06 in self-consistent single points, in 96 sites at 520 eV with one mean-value k-point.", "known_error": "It missed 5 measured barriers in oxides by 0.44 eV on average (at worst 1.17 too low).", "barrier_eV": 1.41}, {"method": "RPA+ on r²SCAN's orbitals", "program": "dft", "how": "r²SCAN's value, plus the change from r²SCAN to exact exchange with random-phase correlation and a local short-range correction, evaluated once on r²SCAN's orbitals. That is for the whole cell of 96 sites at 500 eV, without the cores' correlation, at the one k-point (½, ½, 0).", "known_error": "It missed 5 measured barriers in oxides by 0.47 eV on average (at worst 1.16 too low). Another k-point moved its change by up to 0.24 eV in a test with a small gap, and by 0.03 or less in four others.", "barrier_eV": 1.35, "each_run_with_its_scf": ["25.3 minutes on 32 vCPUs, with 27 GiB", "25.4 minutes on 32 vCPUs, with 27 GiB"]}, {"method": "RPA+ on HSE06's orbitals", "program": "dft", "how": "HSE06's value, plus the change from HSE06 to exact exchange with random-phase correlation and a local short-range correction, evaluated once on HSE06's orbitals. That is for the whole cell of 96 sites at 500 eV, without the cores' correlation, at the one k-point (½, ½, 0).", "known_error": "It missed 5 measured barriers in oxides by 0.47 eV on average (at worst 1.16 too low). Other k-points moved its change by up to 0.05 eV in five hops in Si and Ge.", "barrier_eV": 1.39, "each_run_with_its_scf": ["30.1 minutes on 32 vCPUs, with 37 GiB", "33.1 minutes on 32 vCPUs, with 37 GiB"]}, {"method": "CCSD(T) embedded in RPA+", "program": "dft", "how": "The value in RPA+ on HSE06's orbitals, plus the change when coupled cluster with singles, doubles and perturbative triples replaces it for 50 electrons on and around 1 Ge and 5 O, in the same cell and at the same k-point. It keeps about 8 to 11 virtual natural orbitals for each occupied one, with an MP2 correction for more. The rest of the crystal stays in RPA+.", "known_error": "It missed 5 measured barriers in oxides by 0.46 eV on average (at worst 1.13 too low). A larger region or more virtual orbitals moved it by up to 0.03 eV in five simple closed-shell hops.", "barrier_eV": 1.38, "each_run_with_its_scf_and_rpa": ["68.4 minutes on 32 vCPUs, with 37 GiB", "63.1 minutes on 32 vCPUs, with 37 GiB"]}], "warnings_in_those_runs": {"correlation_precision": "With these settings, the correlated method runs partly below double precision."}, "structures": {"about": "r²SCAN's places in the smaller cell, in Å, of the atoms near the change, at the minimum and then at the saddle, where like atoms are paired by nearness. The saddle needn't lie beside the minimum, so the arrows needn't show a single hop, and an atom's periodic image may be nearer to the guest than the place that is shown. A star marks CCSD(T)'s region.", "unit_cell_ang": [[3.778, 0.0, 0.0], [0.0, 3.778, 0.0], [0.0, 0.0, 9.583]], "supercell_ang": [[-7.556, -7.556, 0.0], [7.556, -7.556, 0.0], [0.0, 7.556, 9.583]], "atoms": ["Ge* 0.00 0.00 0.00 → 0.00 -0.66 -0.51", "O* 0.00 -1.65 0.72 → 0.00 -1.99 0.67", "O* 0.00 0.00 -1.81 → 0.00 0.01 -2.16", "O* 0.00 1.66 0.71 → 0.00 2.00 0.82", "O* 1.85 0.00 0.11 → 1.58 0.00 0.05", "O* -1.85 0.00 0.11 → -1.58 0.00 0.05", "O -2.00 -1.89 -1.52 → -1.76 -1.85 -1.47", "O 2.00 -1.89 -1.52 → 1.76 -1.85 -1.47", "Ti -2.04 0.00 -2.00 → -2.10 0.08 -2.07", "Ti 2.04 0.00 -2.00 → 2.10 0.08 -2.07", "Ti 2.06 -2.03 0.45 → 2.11 -2.08 0.50", "Ti -2.06 -2.03 0.45 → -2.11 -2.08 0.50", "Ti 2.06 2.04 0.45 → 1.90 1.99 0.46", "Ti -2.06 2.04 0.45 → -1.91 1.99 0.46", "O 2.00 1.89 -1.52 → 2.03 1.89 -1.55", "O -2.00 1.89 -1.52 → -2.03 1.89 -1.55", "O 0.00 0.00 3.18 → 0.00 0.00 3.16"]}, "run_times": ["r²SCAN single point, in the DFT code, 2 runs (97 atoms): 12 s each on 16 vCPUs (AMD EPYC).", "HSE06 single point, in the DFT code, 2 runs (97 atoms): 69 s each on 16 vCPUs (AMD EPYC).", "RPA+ single point on r²SCAN's orbitals, in the DFT code, 2 runs (97 atoms): 1,520 to 1,523 s each on 32 vCPUs (AMD EPYC).", "RPA+ single point on HSE06's orbitals, in the DFT code, 2 runs (97 atoms): 1,805 to 1,988 s each on 32 vCPUs (AMD EPYC).", "CCSD(T) within RPA+ single point on HSE06's orbitals, in the DFT code, 2 runs (97 atoms): 3,787 to 4,104 s each on 32 vCPUs (AMD EPYC)."]}